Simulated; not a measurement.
{"property": "formation energy and charge levels of a defect in a 2D semiconductor or insulator", "host": "monolayer WSe₂ (2H)", "formula": "WSe2", "defect": "Cu on a site of W", "symbol": "Cu_W", "series": ["Atoms on a site of W, in monolayer WSe₂, with what is put in changing", "Monolayers with Cu on the site of a cation, with the host changing"], "method": "Plane-wave PAW DFT in our DFT code, on a free-standing monolayer that repeats only in its plane, with no symmetry and no vibrations. r²SCAN+rVV10 made 92 rough relaxations in a cell of 48 sites at one k-point, from different sites, remade bonds, random moves and net spins, and from the lowest neutral shapes among 120 relaxations in the learned potential PET-MAD and in another. r²SCAN+rVV10 relaxed the lowest few at each charge in the main cell of 108 sites at Γ, and HSE06, which has no dispersion here, relaxed the lowest few of those, and each charge's shape at the next. r²SCAN+rVV10 also tried HSE06's lowest. rev-vdW-DF2 relaxed only r²SCAN+rVV10's lowest, or failing that HSE06's. Each of these three functionals has its own lattice, which is held. Forces were brought under 0.025 eV/Å. The charges from −2 to +2 were tried. The screened hybrid is a single point on HSE06's structure. It is r²SCAN with a share of exact exchange that follows the sheet's calculated screening, from 6% at short range to 100% at long range. Spin–orbit coupling is only in the values that name it, which are single points with any moment along the normal. Each listed charge's lowest state in the main cell was tested by our DFT code's search for lower electronic states. A charged cell is corrected to a lone defect by our own form of the dielectric-slab correction (after Komsa and others, Phys. Rev. X 4, 031044), with r²SCAN+rVV10's static polarisabilities and the far atoms' potentials.", "lab_check_and_known_error": "This kind missed its lab check for levels, sites and ionisation energies, and passed it for the type of doping. The levels were measured by tunnelling in Mo and W dichalcogenides on substrates, while these sheets are free, and are themselves uncertain by 0.1 to 0.35 eV. With spin–orbit shifts added, HSE06's one-electron levels missed 21 measured depths by 0.30 eV on average (14% of the gap, against a mark of 10%), mostly by being shallower, and ordered 87% of clearly different pairs rightly. Its charge transition levels missed 12 by 0.29 eV (15%), the screened hybrid's by 0.27 (14%), and both ordered only 55% rightly. HSE06 had the measured type of doping in 24 of 26 cases, and the site, shape or spin in 10 of 14, some of them measured on thicker crystals, and two hosts' ionisation energies missed by 3% on average. Before doubtful measurements were set aside those were 25 of 29, 10 of 15 and, for three hosts, 6%. No formation energy was checked against a measurement. In r²SCAN+rVV10, and mostly in Mo and W dichalcogenides, a cell about twice as large moved formation energies and levels by 0.02 eV on average (under 1% of the mean energy or gap), though a shallow carrier's can move by 0.2. In that functional VASP repeated 49 formation energies to 0.02 eV on average (0.7% of their mean size), and 99 levels to under 0.01 eV (0.3% of the gap). In 59 cases from across this kind, a search with three times the starts found an HSE06 state that was over 0.1 eV lower (4% of a typical gap) at 10 of 195 charges, by up to 0.85 eV, though at none in a Mo or W dichalcogenide.", "definitions": "A defect counts as named while its guests stay near their sites and no other atom leaves its own by most of a bond. Other defects of the same atoms, such as swaps, weren't searched in full. Charge transition levels are thermodynamic, between the lowest shapes and spins found at each charge, and include the weakly screened energy of charging a sheet in vacuum. Of the band gaps, only the screened hybrid's and G₀W₀'s have that energy too, so a level just beyond another method's edge (a negative depth) can be inside a free sheet's gap. The screened hybrid's depths can be a few tenths of an eV too large, as its gap is mostly wider than G₀W₀'s and lacks spin–orbit coupling. A substrate or a dielectric would narrow the gap, and make donors and acceptors shallower. A carrier spreads over the cell if its mean weight on the outer half of the atoms is over 60% of that on all. A charge that is only such a carrier isn't counted, and a method that doesn't hold a charge has no value for its levels. A defect that is positive at mid-gap acts as a donor, and one that is negative as an acceptor, while a neutral one may still be a deep trap. There two charges are given where a level lies within 0.1 eV, and a neutral defect's spread carrier counts as given up. The screening length is 2π times the in-plane polarisability. One-electron levels are Kohn–Sham eigenvalues above that method's valence band, aligned by the far atoms with no charge correction. They're among the ten bands on either side of the last filled one, less those that spread over the cell. Without spin or spin–orbit coupling each holds two electrons. HSE06's solid reservoirs have r²SCAN+rVV10's cells, which are scaled to its own minimum unless they hold layers, chains or molecules. In a limit that is rich in one of the host's elements, the monolayer sets the other's, and no further compound is considered. A method in which the monolayer is unstable against its elements has no such limits. Heights count from the bent sheet, and nearest atoms are in Å from the defect's middle, with z along the normal. Moments are Hirshfeld's. A small v is a vacancy.", "notes": ["Cu_W(+1) is counted, in r²SCAN+rVV10 and the runs that start from it, with a net spin of 2 μB and another shape. There: One Cu lies 0.25 Å along the normal and 0.46 Å sideways from a site of W, with 5 Se at 2.42 (×2), 2.46, 2.48 and 2.54 Å and 4 W at 2.99, 3.01, 3.38 and 3.48 Å. From it, that site's other neighbours are 1 Se at 3.32 Å.", "Cu_W(+1) has another spin within 0.05 eV in HSE06, so its spin is undecided.", "Cu_W(0) is counted, in r²SCAN+rVV10 and the runs that start from it, with a net spin of 1 μB and another shape. There: One Cu lies 0.26 Å along the normal and 0.51 Å sideways from a site of W, with 5 Se at 2.40, 2.42, 2.44, 2.46 and 2.52 Å and 4 W at 2.96 (×2), 3.44 and 3.46 Å. From it, that site's other neighbours are 1 Se at 3.34 Å.", "Cu_W(-2) has another spin within 0.05 eV in HSE06, so its spin is undecided.", "In HSE06 the level to the charge +2 lies well inside the valence band, and isn't listed.", "In the screened hybrid the charge -2 is stable over less than 0.15 eV, which is within the method's error."], "host_values": {"lattice_constants_Å": {"HSE06": [3.287], "r²SCAN+rVV10": [3.299], "rev-vdW-DF2": [3.304]}, "bonds_in_HSE06_Å": {"W–Se": [2.52]}, "band_gap_eV": {"HSE06": 2.08, "screened hybrid": 2.58, "r²SCAN+rVV10": 1.7, "rev-vdW-DF2": 1.6, "r²SCAN+rVV10 with spin–orbit coupling": 1.41, "G₀W₀ from r²SCAN, on HSE06's structure": 2.35}, "valence_band_from_the_vacuum_eV": {"HSE06": -5.47, "screened hybrid": -5.77, "r²SCAN+rVV10": -5.34, "rev-vdW-DF2": -5.31, "r²SCAN+rVV10 with spin–orbit coupling": -5.09}, "static_screening_length_in_r²SCAN+rVV10_Å": 44.1, "formation_energy_eV_per_formula_unit": {"HSE06": -1.94, "r²SCAN+rVV10": -1.62, "rev-vdW-DF2": -1.48}}, "formation_energy_when_neutral_eV": {"caution": "Some of these results are doubtful; see the notes after them.", "from fcc Cu and bcc W": {"HSE06": 4.93, "r²SCAN+rVV10": 4.59, "rev-vdW-DF2": 4.51}, "on the two limits": "They are lower bounds, since a guest's own compounds with the host's elements may form first, which can raise them by several eV.", "W-rich, with Cu from fcc Cu": {"HSE06": 4.93, "r²SCAN+rVV10": 4.59, "rev-vdW-DF2": 4.51}, "Se-rich, with Cu from fcc Cu": {"HSE06": 2.99, "r²SCAN+rVV10": 2.96, "rev-vdW-DF2": 3.03}, "notes_on_the_results": {"caution": ["At the charge 0, r²SCAN+rVV10 has another shape or spin than HSE06, and rev-vdW-DF2 starts from that."]}}, "charge_with_the_Fermi_level_at_mid_gap": {"HSE06": "0 or -1", "screened hybrid": "0", "r²SCAN+rVV10": "0 or -1", "rev-vdW-DF2": "0"}, "charges_stable_within_the_gap": {"HSE06": [1, 0, -1], "screened hybrid": [1, 0, -1, -2]}, "charge_transition_levels": [{"transition": "(+1/0)", "from_the_vacuum_eV": {"HSE06": -5.3, "screened hybrid": -5.33, "r²SCAN+rVV10": -5.26, "rev-vdW-DF2": -5.29, "r²SCAN+rVV10 with spin–orbit coupling": -5.22}, "above_the_valence_band_eV": {"HSE06": 0.17, "screened hybrid": 0.44, "r²SCAN+rVV10": 0.08, "rev-vdW-DF2": 0.02, "r²SCAN+rVV10 with spin–orbit coupling": -0.13}, "below_the_conduction_band_eV": {"HSE06": 1.9, "screened hybrid": 2.14, "r²SCAN+rVV10": 1.62, "rev-vdW-DF2": 1.58, "r²SCAN+rVV10 with spin–orbit coupling": 1.54}, "notes_on_the_results": {"caution": ["At the charge +1, r²SCAN+rVV10 has another shape or spin than HSE06, and rev-vdW-DF2 starts from that. At the charge 0, r²SCAN+rVV10 has another shape or spin than HSE06, and rev-vdW-DF2 starts from that."]}}, {"transition": "(0/-1)", "caution": "Some of these results are doubtful; see the notes after them.", "from_the_vacuum_eV": {"HSE06": -4.36, "screened hybrid": -4.37, "r²SCAN+rVV10": -4.4, "rev-vdW-DF2": -4.3, "r²SCAN+rVV10 with spin–orbit coupling": -4.35}, "above_the_valence_band_eV": {"HSE06": 1.12, "screened hybrid": 1.4, "r²SCAN+rVV10": 0.95, "rev-vdW-DF2": 1.02, "r²SCAN+rVV10 with spin–orbit coupling": 0.74}, "below_the_conduction_band_eV": {"HSE06": 0.96, "screened hybrid": 1.18, "r²SCAN+rVV10": 0.75, "rev-vdW-DF2": 0.58, "r²SCAN+rVV10 with spin–orbit coupling": 0.67}, "notes_on_the_results": {"caution": ["At the charge 0, r²SCAN+rVV10 has another shape or spin than HSE06, and rev-vdW-DF2 starts from that."]}}, {"transition": "(-1/-2)", "from_the_vacuum_eV": {"HSE06": -3.27, "screened hybrid": -3.3, "r²SCAN+rVV10": -3.34, "rev-vdW-DF2": -3.47, "r²SCAN+rVV10 with spin–orbit coupling": -3.34}, "above_the_valence_band_eV": {"HSE06": 2.2, "screened hybrid": 2.47, "r²SCAN+rVV10": 2.0, "rev-vdW-DF2": 1.84, "r²SCAN+rVV10 with spin–orbit coupling": 1.75}, "below_the_conduction_band_eV": {"HSE06": -0.13, "screened hybrid": 0.11, "r²SCAN+rVV10": -0.3, "rev-vdW-DF2": -0.24, "r²SCAN+rVV10 with spin–orbit coupling": -0.34}}], "agreement_of_the_methods": "HSE06, r²SCAN+rVV10 and rev-vdW-DF2 agree on the sign of the formation energy from the elements, and span 0.42 eV, or 9% of the largest. HSE06, screened hybrid, r²SCAN+rVV10 and rev-vdW-DF2 agree on its charge at mid-gap, though a level lies close to there. From the vacuum, the 4 functionals' (+1/0) levels span 0.07 eV, or 3% of HSE06's gap. From the vacuum, the 4 functionals' (0/-1) levels span 0.10 eV, or 5% of HSE06's gap. From the vacuum, the 4 functionals' (-1/-2) levels span 0.20 eV, or 10% of HSE06's gap.", "states": [{"charge": 1, "method": "HSE06", "net_spin_μB": 4, "structure": "One Cu lies 0.24 Å sideways from a site of W, with 6 Se at 2.48 (×4) and 2.63 (×2) Å and 4 W at 3.16 (×2) and 3.42 (×2) Å.", "largest_moments_μB": ["Cu 0.42", "W 0.38", "W 0.38", "Se 0.37", "Se 0.37", "W 0.35", "W 0.35"], "Bader_charges_e": ["Cu +0.47"], "one_electron_levels_in_the_gap_eV": {"HSE06": ["0.08 (×2): up, filled, 67% on W, 32% on Se", "0.80: up, empty, 60% on W, 35% on Se, 6% on Cu", "1.88: up, empty, 77% on W, 22% on Se", "0.91: down, empty, 82% on Se, 11% on Cu, 7% on W", "0.97: down, empty, 54% on W, 39% on Se, 7% on Cu", "1.04 (×2): down, empty, 51% on Se, 36% on W, 12% on Cu", "1.24: down, empty, 64% on W, 33% on Se"], "r²SCAN+rVV10 with spin–orbit coupling": ["0.27 (×2): empty", "0.35: empty", "0.44: empty", "0.50: empty", "0.58: empty"]}, "charge_correction_eV": 0.72, "nearest_atoms": ["Cu 0.00 0.00 0.00", "Se -1.82 -1.05 -1.58", "Se -1.82 -1.05 1.59", "Se 1.49 -1.14 1.63", "Se -0.24 1.86 -1.63", "Se 1.49 -1.14 -1.63", "Se -0.24 1.86 1.63", "W 3.15 -0.20 0.00", "W 1.41 2.83 0.00", "W -1.88 -3.03 0.00", "W -3.57 -0.11 0.00", "W -1.92 2.83 0.00", "W 1.49 -3.07 0.00", "Se 3.04 1.75 1.64", "Se 3.04 1.75 -1.64"], "next_states_found": [{"higher_by_eV": {"HSE06": 0.02}, "net_spin_μB": 2, "structure": "One Cu lies 0.21 Å along the normal and 0.42 Å sideways from a site of W, with 5 Se at 2.42, 2.44, 2.48 (×2) and 2.57 Å and 4 W at 3.02, 3.04, 3.35 and 3.47 Å. From it, that site's other neighbours are 1 Se at 3.23 Å."}, {"higher_by_eV": {"HSE06": 0.08}, "net_spin_μB": 2, "structure": "One Cu lies 0.29 Å sideways from a site of W, with 6 Se at 2.47 (×3), 2.49 and 2.65 (×2) Å and 4 W at 3.12, 3.14, 3.41 and 3.45 Å. Its moments are opposed (a broken-symmetry state), so this isn't a true gap between multiplets."}]}, {"charge": 0, "method": "HSE06", "net_spin_μB": 5, "structure": "One Cu lies on a site of W, with 6 Se at 2.52 Å and 6 W at 3.38 Å.", "largest_moments_μB": ["Cu 0.51", "W 0.35", "W 0.35", "W 0.35", "W 0.35", "W 0.35", "W 0.35"], "Bader_charges_e": ["Cu +0.51"], "one_electron_levels_in_the_gap_eV": {"HSE06": ["0.20: up, filled, 64% on W, 32% on Se", "0.24 (×2): up, filled, 63% on W, 34% on Se", "1.89: up, empty, 76% on W, 23% on Se", "1.21 (×2): down, empty, 74% on Se, 18% on Cu, 7% on W", "1.32 (×2): down, empty, 59% on W, 37% on Se", "1.40: down, empty, 65% on W, 30% on Se, 5% on Cu"], "r²SCAN+rVV10 with spin–orbit coupling": ["0.14 (×2): filled", "0.48: empty", "0.58 (×2): empty", "0.66: empty", "0.72: empty"]}, "nearest_atoms": ["Cu 0.00 0.00 0.00", "Se 1.68 -0.97 1.62", "Se 1.68 -0.97 -1.62", "Se 0.00 1.94 1.62", "Se 0.00 1.94 -1.62", "Se -1.68 -0.97 1.62", "Se -1.68 -0.97 -1.62", "W 1.70 -2.91 0.00", "W -1.67 2.93 0.00", "W 3.37 -0.02 0.00", "W 1.67 2.93 0.00", "W -1.70 -2.91 0.00", "W -3.38 -0.02 0.00"], "next_states_found": [{"higher_by_eV": {"HSE06": 0.08}, "net_spin_μB": 3, "structure": "One Cu lies 0.19 Å along the normal and 0.44 Å sideways from a site of W, with 5 Se at 2.42 (×2), 2.46 (×2) and 2.58 Å and 4 W at 3.00 (×2) and 3.44 (×2) Å. From it, that site's other neighbours are 1 Se at 3.19 Å."}, {"higher_by_eV": {"HSE06": 0.08}, "net_spin_μB": 1, "structure": "One Cu lies 0.21 Å along the normal and 0.48 Å sideways from a site of W, with 5 Se at 2.42 (×2), 2.45 (×2) and 2.56 Å and 4 W at 2.98 (×2), 3.43 and 3.45 Å. From it, that site's other neighbours are 1 Se at 3.25 Å. Its moments are opposed (a broken-symmetry state), so this isn't a true gap between multiplets."}]}, {"charge": -1, "method": "HSE06", "net_spin_μB": 4, "structure": "One Cu lies 0.17 Å along the normal and 0.45 Å sideways from a site of W, with 5 Se at 2.41 (×2), 2.45 (×2) and 2.66 Å and 4 W at 2.99 (×2) and 3.41 (×2) Å. From it, that site's other neighbours are 1 Se at 3.20 Å.", "largest_moments_μB": ["Cu 0.47", "W 0.43", "W 0.43", "W 0.35", "W 0.35", "W 0.28", "W 0.28"], "Bader_charges_e": ["Cu +0.51"], "one_electron_levels_in_the_gap_eV": {"HSE06": ["0.15: up, filled, 71% on Se, 17% on W, 13% on Cu", "0.21: up, filled, 84% on Se, 12% on W", "0.40: up, filled, 55% on W, 41% on Se", "0.47: up, filled, 58% on W, 35% on Se, 7% on Cu", "0.52: up, filled, 56% on W, 40% on Se", "1.95: up, empty, 75% on W, 25% on Se", "0.42: down, filled, 84% on Se, 11% on W, 5% on Cu", "1.44 (×2): down, empty, 56% on W, 37% on Se, 6% on Cu", "1.63: down, empty, 65% on W, 31% on Se", "1.74: down, empty, 62% on Se, 27% on Cu, 11% on W"], "r²SCAN+rVV10 with spin–orbit coupling": ["0.04: filled", "0.08: filled", "0.19: filled", "0.22: filled", "0.31: filled", "0.40: filled", "0.75: empty", "0.88: empty", "0.95: empty", "1.00: empty"]}, "charge_correction_eV": 0.77, "nearest_atoms": ["Cu 0.00 0.00 0.18", "Se -2.01 -1.16 1.49", "Se -0.40 1.80 1.74", "Se 1.36 -1.25 1.74", "Se -0.39 1.68 -1.55", "Se 1.26 -1.18 -1.55", "Se -2.18 -1.26 -1.79", "W 2.98 -0.25 0.07", "W 1.27 2.71 0.07", "W -3.75 -0.27 -0.08", "W -2.11 -3.11 -0.08", "W -2.05 2.72 0.03", "W 1.33 -3.14 0.03", "Se 2.91 1.68 1.70", "Se 2.88 1.66 -1.59"], "next_states_found": [{"higher_by_eV": {"HSE06": 0.01}, "net_spin_μB": 4, "structure": "One Cu lies 0.44 Å sideways from a site of W, with 6 Se at 2.43 (×4) and 2.92 (×2) Å and 4 W at 3.01 (×2) and 3.40 (×2) Å."}, {"higher_by_eV": {"HSE06": 0.07}, "net_spin_μB": 2, "structure": "One Cu lies 0.18 Å along the normal and 0.49 Å sideways from a site of W, with 5 Se at 2.42 (×4) and 2.67 Å and 4 W at 2.96 (×2), 3.40 and 3.44 Å. From it, that site's other neighbours are 1 Se at 3.25 Å. Its moments are opposed (a broken-symmetry state), so this isn't a true gap between multiplets."}]}, {"charge": -2, "method": "HSE06", "net_spin_μB": 3, "structure": "One Cu lies 0.17 Å along the normal and 0.52 Å sideways from a site of W, with 5 Se at 2.42 (×3), 2.43 and 2.68 Å and 4 W at 2.95 (×2), 3.40 and 3.48 Å. From it, that site's other neighbours are 1 Se at 3.22 Å.", "largest_moments_μB": ["W 0.52", "Cu 0.45", "W 0.32", "W 0.24", "W 0.22", "Se 0.21", "Se 0.20"], "Bader_charges_e": ["Cu +0.52"], "one_electron_levels_in_the_gap_eV": {"HSE06": ["0.34: up, filled, 74% on Se, 13% on Cu, 13% on W", "0.40: up, filled, 83% on Se, 13% on W", "0.60: up, filled, 56% on W, 40% on Se", "0.68: up, filled, 52% on W, 41% on Se, 7% on Cu", "0.80: up, filled, 63% on W, 34% on Se", "0.56: down, filled, 85% on Se, 11% on W, 5% on Cu", "0.87: down, filled, 61% on W, 35% on Se", "1.58: down, empty, 57% on W, 35% on Se, 9% on Cu", "1.71: down, empty, 58% on W, 38% on Se", "1.89: down, empty, 61% on Se, 28% on Cu, 12% on W"], "r²SCAN+rVV10 with spin–orbit coupling": ["0.19: filled", "0.27: filled", "0.32: filled", "0.44: filled", "0.55: filled", "0.62 (×2): filled", "0.97: empty", "1.06: empty", "1.13: empty"]}, "charge_correction_eV": 3.05, "nearest_atoms": ["Cu 0.00 0.00 0.19", "Se -2.00 -1.23 1.48", "Se 1.17 -1.25 -1.52", "Se 1.29 -1.33 1.73", "Se -0.43 1.79 1.76", "Se -0.43 1.64 -1.54", "Se -2.18 -1.33 -1.77", "W 1.23 2.67 0.07", "W 2.93 -0.36 0.07", "W -3.76 -0.39 -0.07", "W -2.06 -3.22 -0.07", "W 1.22 -3.25 0.02", "W -2.08 2.69 0.04", "Se 2.85 1.59 1.70", "Se 2.83 1.58 -1.57"], "next_states_found": [{"higher_by_eV": {"HSE06": 0.02}, "net_spin_μB": 1, "structure": "One Cu lies 0.17 Å along the normal and 0.56 Å sideways from a site of W, with 5 Se at 2.42 (×4) and 2.70 Å and 4 W at 2.92 (×2), 3.43 and 3.46 Å. From it, that site's other neighbours are 1 Se at 3.25 Å. Its moments are opposed (a broken-symmetry state), so this isn't a true gap between multiplets."}]}], "lowest_neutral_shapes_of_the_search": [{"method": "r²SCAN+rVV10, roughly, in the small cell", "above_the_lowest_eV": 0.0, "net_spin_μB": 1, "structure": "One Cu lies 0.25 Å along the normal and 0.53 Å sideways from a site of W, with 5 Se at 2.40, 2.42, 2.45 (×2) and 2.53 Å and 4 W at 2.94 (×2) and 3.44 (×2) Å. From it, that site's other neighbours are 1 Se at 3.34 Å."}, {"method": "r²SCAN+rVV10, roughly, in the small cell", "above_the_lowest_eV": 0.01, "net_spin_μB": 5, "structure": "One Cu lies on a site of W, with 6 Se at 2.52 Å and 6 W at 3.38 (×4) and 3.39 (×2) Å."}, {"method": "r²SCAN+rVV10, roughly, in the small cell", "above_the_lowest_eV": 0.13, "net_spin_μB": 1, "structure": "One Cu lies 0.45 Å along the normal and 0.45 Å sideways from a site of W, with 5 Se at 2.38 (×3), 2.41 and 3.01 Å and 3 W at 2.94, 3.09 and 3.24 Å. From it, that site's other neighbours are 1 Se at 3.33 Å."}], "run_times": ["r²SCAN+rVV10 single point in our DFT code (48 atoms): 18 s on 4 vCPUs (AMD EPYC).", "r²SCAN+rVV10 rough relaxations of the search, up to eight in turn, in our DFT code, 24 runs (48 atoms): 81 to 1,930 s each on 4 vCPUs (AMD EPYC).", "relaxations with a learned potential, and not DFT (48 atoms): 4 s on one shared H100.", "relaxations with the learned potential PET-MAD, and not DFT (48 atoms): 114 s on 16 vCPUs (AMD EPYC).", "r²SCAN+rVV10 single point in our DFT code, 7 runs (108 atoms): 36 to 125 s each on 16 vCPUs (AMD EPYC).", "r²SCAN+rVV10 relaxation in our DFT code, 15 runs (108 atoms): 92 to 427 s each on 16 vCPUs (AMD EPYC).", "HSE06 single point in our DFT code (108 atoms): 14 s on one H200.", "HSE06 relaxation in our DFT code, 23 runs (108 atoms): 15 to 37 s each on one H200.", "HSE06 search for a lower electronic state in our DFT code, 2 runs (108 atoms): 41 to 163 s each on one H100.", "HSE06 search for a lower electronic state in our DFT code, 4 runs (108 atoms): 795 to 3,026 s each on 32 vCPUs (AMD EPYC, Intel Xeon).", "r²SCAN+rVV10 search for a lower electronic state in our DFT code, 9 runs (108 atoms): 245 to 3,179 s each on 16 vCPUs (AMD EPYC, Intel Xeon).", "screened hybrid single point in our DFT code (108 atoms): 24 s on one H100.", "screened hybrid single point with a search for a lower electronic state in our DFT code, 4 runs (108 atoms): 80 to 127 s each on one H200.", "rev-vdW-DF2 single point in our DFT code (108 atoms): 27 s on 16 vCPUs (AMD EPYC).", "rev-vdW-DF2 relaxation with a search for a lower electronic state in our DFT code, 5 runs (108 atoms): 237 to 295 s each on 16 vCPUs (AMD EPYC).", "r²SCAN+rVV10 spin–orbit single point in our DFT code (108 atoms): 14 s on one H100.", "r²SCAN+rVV10 spin–orbit single point with a search for a lower electronic state in our DFT code, 4 runs (108 atoms): 29 to 64 s each on one H200.", "HSE06 search for a lower electronic state in our DFT code, 4 runs (108 atoms): 42 to 54 s each on one H200.", "screened hybrid single point with a search for a lower electronic state in our DFT code (108 atoms): 108 s on one H100.", "r²SCAN+rVV10 spin–orbit single point with a search for a lower electronic state in our DFT code (108 atoms): 55 s on one H100."]}